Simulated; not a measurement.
{"material": "amorphous Si₇₈Al₁₁Ta₁₁ oxide", "family": "silicate, aluminate and oxynitride glasses", "design": {"Al": 11, "Mg": 0, "Sr": 0, "La": 0, "Y": 0, "Sc": 0, "Ta": 11, "Ti": 0, "nitrogen": 0}, "nominal_atomic_percent": {"Si": 26.0, "Al": 3.67, "Ta": 3.67, "O": 66.67}, "method": "A learned potential (a NEP fitted to r²SCAN) cooled 16 melts of about 401 atoms from 3969 K at 7 K/ps in LAMMPS. Anions were kept from pairing in the melts, and any percentage of N in the name is of the anions. The densities and neighbours are the potential's, at 300 K, over the 16 that stayed amorphous. The mean coordination counts the anions around a cation, which lie within 2.4 Å of Al, 2.1 Å of Si and 2.6 Å of Ta. The neighbours are counted in the same way. The rest are means over small cells, which the potential quenched faster. r²SCAN in the DFT code relaxed the atoms without spin, in a cell whose volume the potential had set, and HSE06 was run on the result. A gap lies between a cell's highest filled and lowest empty levels at Γ, so tail and defect states count. The formation energy is from the elements' crystals and O₂ and N₂ molecules, with no correction. The quench is many orders of magnitude faster than any real melt's, and the glass has no hydrogen or pores, so a deposited film may be denser or lighter. This composition may crystallise or unmix when it is really melted.", "check_against_measurements": {"summary": "This method's density was compared with 56 measurements on bulk silicate, aluminate and oxynitride glasses, of which 23 were new after the potential's last refit. It was 4% low on average and 11% low at worst, in the only glass with Ta, and a change between two glasses was off by 3.7% (root mean square). Only one glass had Ti, and every one with nitrogen also had Mg, Sr, Sc, Y or La. The number density is the same quantity over the known mean mass, so it has the same errors. No deposited film was compared, and nor was any gap, formation energy or coordination number.", "properties": {"density": {"bar": "met", "least_change_taken_as_resolved": "8%"}, "number density": {"bar": "met", "least_change_taken_as_resolved": "8%"}}}, "density_g_per_cm3": {"mean": 2.756, "standard_error": 0.016}, "atoms_per_nm3": {"mean": 64.819, "standard_error": 0.399}, "mean_coordination": {"mean": 4.106, "standard_error": 0.005}, "formation_energy_ev_per_atom": {"mean": -2.926, "standard_error": 0.004}, "r2scan_gap_ev": {"mean": 4.147, "standard_error": 0.172}, "hse06_gap_ev": {"mean": 5.354, "standard_error": 0.177}, "each_glass_density_g_per_cm3": [2.731, 2.803, 2.782, 2.804, 2.644, 2.727, 2.76, 2.644, 2.807, 2.745, 2.832, 2.68, 2.781, 2.825, 2.829, 2.701], "neighbours": {"Al": {"O": {"number": 4.008, "distance_angstrom": 1.776}}, "Si": {"O": {"number": 4.002, "distance_angstrom": 1.625}}, "Ta": {"O": {"number": 4.941, "distance_angstrom": 1.945}}}, "small_cells": {"asked": 6, "relaxed": 6, "with_hse06": 6, "whose_relaxation_ended_early": 0, "with_crystalline_order": 0}, "run_times": ["a learned potential's quench at 7 K/ps in LAMMPS, 4 melts to a run, 4 runs (399 to 402 atoms): 3,677 to 4,582 s each on 4 vCPUs (AMD EPYC).", "a learned potential's quench of 6 small cells in LAMMPS (81 atoms): 271 s on 4 vCPUs (AMD EPYC).", "r²SCAN relaxation, 6 runs (81 atoms): 36 to 46 s each on 16 vCPUs (AMD EPYC).", "r²SCAN single point, 6 runs (81 atoms): 7 to 12 s each on 16 vCPUs (AMD EPYC).", "HSE06 single point, 6 runs (81 atoms): 13 to 24 s each on 16 vCPUs (AMD EPYC, Intel Xeon)."]}